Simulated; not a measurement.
{"material": "amorphous Nb₀.₈Hf₀.₂O₂.₄ on Ge", "family": "amorphous insulators on silicon, germanium and other cubic channels", "design": {"channel": "Ge", "host": "Nb", "guest": "Hf", "share": 0.2, "nitrogen": 0}, "what": "one periodic stack of amorphous Nb₀.₈Hf₀.₂O₂.₄ and Ge(001), with two interfaces", "formula": "Hf7Nb28Ge88O100", "method": "A stack is periodic, with two abrupt interfaces on Ge(001), and has no native oxide, interlayer, hydrogen or fixed charge. The insulator has just enough extra anions to take the electrons of the faces' cut bonds. The insulator was melted and quenched between the faces by the learned potential PET-MAD, with every mass set to 25 u, under restraints that keep the channel whole, its back bonds free of anions, the anions apart and the film unpolarised. Then r²SCAN relaxed it for up to about eight steps at one k-point, with the channel's inner planes held, and lined up the two sides by the potentials at their atoms. The insulator's edges are medians over 6 cells of the glass alone, which PET-MAD quenched and r²SCAN relaxed. They are from PBE0 with 1/ε∞ of exact exchange, in one snapshot of PET-MAD's zero-point and 300 K vibrations. The channel's edges are HSE06's at r²SCAN's lattice, with the valence edge raised as spin–orbit coupling raises r²SCAN's. The code is our DFT code, but for the channel's lattice and spin–orbit shift and the glass's ε∞, which are VASP's.", "check_against_measurements": {"summary": "This method failed its check, against internal photoemission from one group on 12 channels and photoemission from seven groups on silicon. Between channels, a change in the insulator's conduction edge over the channel's valence edge was 0.68 eV off (root mean square), where 0.5 was allowed and predicting no change gives 0.70. A change of insulator was 0.69 eV off for electrons, against 0.64, and 0.87 for holes, against 0.92. Without silica, both were about twice as far off as predicting no change. Against internal photoemission, the conduction edges of insulators other than silica lay 0.5 eV too low on silicon, on average, and 0.5 eV too high on germanium. Barriers for holes were 0.7 eV too high on average, and Al₂O₃'s and HfO₂'s on silicon 0.9 to 2.3 eV too high. Nine of the alloy channels weren't compared, SiGe among them. The channel's gap, which the barrier for electrons subtracts, is unchecked, as are the density, the permittivity and the bonds.", "properties": {}}, "caveats": ["The potential feels no long-range field, and it sets where the ions near the interface end up, and so the interface's dipole. Melting eight pairs again in r²SCAN moved their mean barriers by up to 0.7 eV, and the standard errors leave that out.", "A stack has a gap if r²SCAN gives it over 0.3 eV at its one k-point. The others are averaged in, and the mean is unsound if they are the majority.", "By our own rule, a cell is partly crystallised if its cations' strongest Bragg peak is over half a perfect crystal's. Glassy ones have 0.15 to 0.4 of it, and some lie between.", "The hybrid's gaps of these glasses can miss those of real films by about 2 eV either way. Silica's is 9.9 eV against a measured 8.9 (Afanas'ev and Stesmans, 2000)."], "this_stack": {"electron_barrier_ev": 0.701, "hole_barrier_ev": 3.819, "r2scan_gap_at_one_k_point_ev": 0.399}, "mean_of_all_stacks": {"electron_barrier_ev": 1.115, "hole_barrier_ev": 3.405, "percent_with_a_gap": 90.0}, "partly_crystallised": false, "strongest_bragg_peak_of_the_cations": 0.203, "mean_atom_of_the_channel_faces": {"bonds_to_insulator_anions": 2.062, "bonds_to_insulator_cations": 0.0, "bonds_along_the_face": 0.0, "share_with_under_four_bonds": 0.0}, "largest_force_left_ev_angstrom": 0.077, "quench_ps": 14.1, "structure_from_learned_potential": {"lattice_angstrom": [[11.361, 0.0, 0.0], [0.0, 11.361, 0.0], [0.0, 0.0, 37.389]], "sites_fractional": [["Ge", 0.9726, 0.9519, 0.3863], ["Ge", 0.2683, 0.2802, 0.3841], ["Ge", 0.9772, 0.4917, 0.3829], ["Ge", 0.2769, 0.7627, 0.3795], ["Ge", 0.4851, 0.9703, 0.3771], ["Ge", 0.7823, 0.265, 0.3738], ["Ge", 0.4868, 0.4779, 0.3832], ["Ge", 0.7534, 0.7708, 0.3869], ["Ge", 0.1229, 0.3806, 0.3446], ["Ge", 0.3717, 0.1272, 0.3464], ["Ge", 0.1247, 0.8706, 0.3442], ["Ge", 0.3812, 0.6187, 0.3429], ["Ge", 0.6261, 0.3742, 0.3427], ["Ge", 0.8905, 0.1092, 0.341], ["Ge", 0.6282, 0.8686, 0.3391], ["Ge", 0.8672, 0.6325, 0.3444], ["Ge", 0.003, 0.2505, 0.3048], ["Ge", 0.2473, 0.0032, 0.3063], ["Ge", 0.9994, 0.7478, 0.3052], ["Ge", 0.2488, 0.5007, 0.3053], ["Ge", 0.4986, 0.2469, 0.3057], ["Ge", 0.7497, 0.002, 0.3034], ["Ge", 0.4994, 0.7458, 0.3036], ["Ge", 0.7488, 0.5034, 0.305], ["Ge", 0.125, 0.125, 0.2659], ["Ge", 0.375, 0.375, 0.2659], ["Ge", 0.125, 0.625, 0.2659], ["Ge", 0.375, 0.875, 0.2659], ["Ge", 0.625, 0.125, 0.2659], ["Ge", 0.875, 0.375, 0.2659], ["Ge", 0.625, 0.625, 0.2659], ["Ge", 0.875, 0.875, 0.2659], ["Ge", 0.0, 0.0, 0.2279], ["Ge", 0.25, 0.25, 0.2279], ["Ge", 0.0, 0.5, 0.2279], ["Ge", 0.25, 0.75, 0.2279], ["Ge", 0.5, 0.0, 0.2279], ["Ge", 0.75, 0.25, 0.2279], ["Ge", 0.5, 0.5, 0.2279], ["Ge", 0.75, 0.75, 0.2279], ["Ge", 0.125, 0.375, 0.1899], ["Ge", 0.375, 0.125, 0.1899], ["Ge", 0.125, 0.875, 0.1899], ["Ge", 0.375, 0.625, 0.1899], ["Ge", 0.625, 0.375, 0.1899], ["Ge", 0.875, 0.125, 0.1899], ["Ge", 0.625, 0.875, 0.1899], ["Ge", 0.875, 0.625, 0.1899], ["Ge", 0.0, 0.25, 0.1519], ["Ge", 0.25, 0.0, 0.1519], ["Ge", 0.0, 0.75, 0.1519], ["Ge", 0.25, 0.5, 0.1519], ["Ge", 0.5, 0.25, 0.1519], ["Ge", 0.75, 0.0, 0.1519], ["Ge", 0.5, 0.75, 0.1519], ["Ge", 0.75, 0.5, 0.1519], ["Ge", 0.125, 0.125, 0.1139], ["Ge", 0.375, 0.375, 0.1139], ["Ge", 0.125, 0.625, 0.1139], ["Ge", 0.375, 0.875, 0.1139], ["Ge", 0.625, 0.125, 0.1139], ["Ge", 0.875, 0.375, 0.1139], ["Ge", 0.625, 0.625, 0.1139], ["Ge", 0.875, 0.875, 0.1139], ["Ge", 0.9985, 0.9996, 0.0756], ["Ge", 0.2518, 0.2484, 0.0744], ["Ge", 0.0035, 0.4973, 0.0751], ["Ge", 0.2507, 0.7493, 0.0776], ["Ge", 0.5002, 0.9976, 0.0744], ["Ge", 0.749, 0.2491, 0.077], ["Ge", 0.5041, 0.4976, 0.0756], ["Ge", 0.7508, 0.7491, 0.0736], ["Ge", 0.1232, 0.367, 0.036], ["Ge", 0.3752, 0.1239, 0.036], ["Ge", 0.1291, 0.8756, 0.0406], ["Ge", 0.3731, 0.621, 0.0411], ["Ge", 0.6332, 0.3765, 0.0379], ["Ge", 0.8608, 0.1143, 0.0392], ["Ge", 0.6189, 0.8659, 0.0347], ["Ge", 0.8837, 0.6266, 0.0367], ["Ge", 0.965, 0.2594, 0.0045], ["Ge", 0.2585, 0.9828, 0.9999], ["Ge", 0.037, 0.7311, 0.0019], ["Ge", 0.2424, 0.51, 0.0019], ["Ge", 0.5307, 0.228, 0.0024], ["Ge", 0.7252, 0.0057, 0.9961], ["Ge", 0.4623, 0.7622, 0.0], ["Ge", 0.7777, 0.4844, 0.999], ["O", 0.7981, 0.9207, 0.7123], ["O", 0.0199, 0.1103, 0.6117], ["O", 0.7538, 0.9391, 0.9533], ["O", 0.4688, 0.6957, 0.9581], ["Nb", 0.1061, 0.61, 0.817], ["Hf", 0.3775, 0.6068, 0.9221], ["Nb", 0.7716, 0.9393, 0.9022], ["Nb", 0.5596, 0.8887, 0.4571], ["O", 0.1259, 0.8763, 0.875], ["O", 0.034, 0.5589, 0.4221], ["O", 0.2008, 0.998, 0.4291], ["Nb", 0.7938, 0.8287, 0.7637], ["O", 0.9792, 0.2749, 0.4606], ["O", 0.0919, 0.6652, 0.7695], ["O", 0.9691, 0.5152, 0.808], ["O", 0.9556, 0.0414, 0.4787], ["Nb", 0.3121, 0.2146, 0.795], ["Nb", 0.8463, 0.2866, 0.7305], ["O", 0.9597, 0.8691, 0.59], ["O", 0.0514, 0.0462, 0.8163], ["O", 0.6656, 0.2566, 0.8308], ["O", 0.9421, 0.1969, 0.7585], ["O", 0.9189, 0.4286, 0.7156], ["O", 0.0114, 0.8212, 0.4219], ["O", 0.9175, 0.8631, 0.9008], ["Nb", 0.81, 0.3034, 0.4534], ["O", 0.0097, 0.7917, 0.9603], ["O", 0.549, 0.5519, 0.9086], ["O", 0.5703, 0.725, 0.8128], ["O", 0.9897, 0.1671, 0.9686], ["Hf", 0.3547, 0.3129, 0.933], ["O", 0.3864, 0.8613, 0.3957], ["O", 0.2003, 0.9415, 0.766], ["O", 0.5472, 0.0034, 0.4195], ["O", 0.2371, 0.7203, 0.9118], ["O", 0.835, 0.9874, 0.8536], ["O", 0.2309, 0.7011, 0.4211], ["O", 0.1954, 0.2405, 0.4246], ["O", 0.8756, 0.3723, 0.9856], ["O", 0.63, 0.7792, 0.4192], ["O", 0.8933, 0.6517, 0.5674], ["O", 0.2663, 0.5509, 0.8044], ["Hf", 0.2903, 0.8067, 0.8631], ["O", 0.5867, 0.0361, 0.6834], ["O", 0.3406, 0.443, 0.8959], ["O", 0.6487, 0.7483, 0.7433], ["O", 0.2038, 0.7666, 0.8172], ["Nb", 0.527, 0.6775, 0.7673], ["O", 0.7464, 0.5412, 0.9551], ["O", 0.1935, 0.1865, 0.7626], ["O", 0.7088, 0.5504, 0.695], ["O", 0.8256, 0.9074, 0.3954], ["Nb", 0.5841, 0.8913, 0.8333], ["O", 0.8791, 0.3733, 0.3984], ["O", 0.9965, 0.0825, 0.4118], ["O", 0.7216, 0.4919, 0.8142], ["Nb", 0.8869, 0.7328, 0.6145], ["O", 0.6481, 0.854, 0.8796], ["O", 0.3732, 0.8837, 0.989], ["O", 0.7563, 0.6388, 0.8762], ["O", 0.001, 0.6586, 0.4901], ["O", 0.5547, 0.0547, 0.8542], ["Nb", 0.7028, 0.5179, 0.9073], ["O", 0.6296, 0.1224, 0.9838], ["O", 0.1326, 0.7907, 0.7151], ["O", 0.1777, 0.0907, 0.4908], ["O", 0.7485, 0.6334, 0.4988], ["Nb", 0.2471, 0.9507, 0.4722], ["Hf", 0.5968, 0.373, 0.7934], ["O", 0.4915, 0.3067, 0.9644], ["Hf", 0.0557, 0.7459, 0.9111], ["O", 0.7947, 0.654, 0.4223], ["O", 0.851, 0.8614, 0.5167], ["O", 0.5362, 0.5178, 0.7647], ["Nb", 0.8359, 0.5827, 0.8324], ["O", 0.7152, 0.3205, 0.7561], ["O", 0.768, 0.1937, 0.4888], ["Nb", 0.7361, 0.0359, 0.6798], ["O", 0.0281, 0.5755, 0.9246], ["O", 0.2741, 0.3263, 0.8273], ["O", 0.5565, 0.7267, 0.4756], ["O", 0.0322, 0.0158, 0.7099], ["O", 0.1517, 0.4927, 0.8579], ["O", 0.1915, 0.0134, 0.9595], ["O", 0.7346, 0.1049, 0.903], ["O", 0.277, 0.1748, 0.9004], ["Nb", 0.0837, 0.1481, 0.4496], ["Nb", 0.6635, 0.621, 0.4511], ["O", 0.8849, 0.7162, 0.7252], ["O", 0.7298, 0.2201, 0.417], ["Nb", 0.0819, 0.7042, 0.4452], ["Hf", 0.1236, 0.1563, 0.9357], ["Nb", 0.6431, 0.2132, 0.8772], ["O", 0.3603, 0.9425, 0.8948], ["O", 0.8232, 0.7199, 0.8008], ["Nb", 0.2118, 0.7832, 0.7609], ["O", 0.9404, 0.9066, 0.7646], ["Nb", 0.0306, 0.4568, 0.8913], ["Nb", 0.876, 0.7021, 0.5197], ["O", 0.15, 0.6296, 0.9905], ["O", 0.3732, 0.6455, 0.8651], ["O", 0.4584, 0.2617, 0.7789], ["O", 0.8471, 0.0796, 0.5505], ["O", 0.4849, 0.2171, 0.8955], ["O", 0.7837, 0.0283, 0.6313], ["O", 0.3783, 0.3793, 0.4005], ["Nb", 0.388, 0.0833, 0.8741], ["O", 0.7376, 0.4438, 0.4607], ["O", 0.3732, 0.7375, 0.755], ["O", 0.0088, 0.6725, 0.8565], ["Nb", 0.0007, 0.9857, 0.859], ["Nb", 0.9839, 0.8613, 0.7043], ["O", 0.4893, 0.4358, 0.8336], ["O", 0.3136, 0.4867, 0.9597], ["Nb", 0.8219, 0.0332, 0.503], ["Nb", 0.3411, 0.4826, 0.8444], ["O", 0.0737, 0.3244, 0.9134], ["Nb", 0.8563, 0.5753, 0.6959], ["O", 0.424, 0.8791, 0.8313], ["O", 0.2352, 0.2562, 0.9653], ["O", 0.9583, 0.8297, 0.6578], ["O", 0.8746, 0.4556, 0.8745], ["O", 0.32, 0.0882, 0.8281], ["O", 0.6849, 0.922, 0.793], ["O", 0.1673, 0.8132, 0.4815], ["Hf", 0.0619, 0.0619, 0.7621], ["O", 0.6738, 0.9628, 0.4834], ["O", 0.4127, 0.9293, 0.4789], ["O", 0.7431, 0.7697, 0.62], ["O", 0.0266, 0.0977, 0.8919], ["O", 0.7939, 0.1902, 0.6937], ["O", 0.5526, 0.5379, 0.4223], ["Nb", 0.9075, 0.0246, 0.5963], ["O", 0.9097, 0.6007, 0.6488], ["O", 0.6866, 0.3507, 0.9014]]}, "structure_after_r2scan": {"lattice_angstrom": [[11.361, 0.0, 0.0], [0.0, 11.361, 0.0], [0.0, 0.0, 37.389]], "sites_fractional": [["Ge", 0.9671, 0.9813, 0.3756], ["Ge", 0.2724, 0.2783, 0.3818], ["Ge", 0.9812, 0.4853, 0.3813], ["Ge", 0.2777, 0.7612, 0.3789], ["Ge", 0.4866, 0.9685, 0.3757], ["Ge", 0.7764, 0.2675, 0.3723], ["Ge", 0.4865, 0.4805, 0.3802], ["Ge", 0.7696, 0.7703, 0.385], ["Ge", 0.1252, 0.3776, 0.3438], ["Ge", 0.3739, 0.1249, 0.3455], ["Ge", 0.1254, 0.8719, 0.3453], ["Ge", 0.3791, 0.6207, 0.3413], ["Ge", 0.6256, 0.3778, 0.3411], ["Ge", 0.8755, 0.1207, 0.3358], ["Ge", 0.6305, 0.8626, 0.3403], ["Ge", 0.8761, 0.6316, 0.344], ["Ge", 0.005, 0.2525, 0.3031], ["Ge", 0.2474, 0.0011, 0.3058], ["Ge", 0.0033, 0.7498, 0.3046], ["Ge", 0.2485, 0.4996, 0.304], ["Ge", 0.4991, 0.2471, 0.3048], ["Ge", 0.7431, 0.9963, 0.302], ["Ge", 0.5003, 0.7469, 0.3028], ["Ge", 0.7523, 0.5059, 0.3044], ["Ge", 0.125, 0.125, 0.2659], ["Ge", 0.375, 0.375, 0.2659], ["Ge", 0.125, 0.625, 0.2659], ["Ge", 0.375, 0.875, 0.2659], ["Ge", 0.625, 0.125, 0.2659], ["Ge", 0.875, 0.375, 0.2659], ["Ge", 0.625, 0.625, 0.2659], ["Ge", 0.875, 0.875, 0.2659], ["Ge", 0.0, 0.0, 0.2279], ["Ge", 0.25, 0.25, 0.2279], ["Ge", 0.0, 0.5, 0.2279], ["Ge", 0.25, 0.75, 0.2279], ["Ge", 0.5, 0.0, 0.2279], ["Ge", 0.75, 0.25, 0.2279], ["Ge", 0.5, 0.5, 0.2279], ["Ge", 0.75, 0.75, 0.2279], ["Ge", 0.125, 0.375, 0.1899], ["Ge", 0.375, 0.125, 0.1899], ["Ge", 0.125, 0.875, 0.1899], ["Ge", 0.375, 0.625, 0.1899], ["Ge", 0.625, 0.375, 0.1899], ["Ge", 0.875, 0.125, 0.1899], ["Ge", 0.625, 0.875, 0.1899], ["Ge", 0.875, 0.625, 0.1899], ["Ge", 0.0, 0.25, 0.1519], ["Ge", 0.25, 0.0, 0.1519], ["Ge", 0.0, 0.75, 0.1519], ["Ge", 0.25, 0.5, 0.1519], ["Ge", 0.5, 0.25, 0.1519], ["Ge", 0.75, 0.0, 0.1519], ["Ge", 0.5, 0.75, 0.1519], ["Ge", 0.75, 0.5, 0.1519], ["Ge", 0.125, 0.125, 0.1139], ["Ge", 0.375, 0.375, 0.1139], ["Ge", 0.125, 0.625, 0.1139], ["Ge", 0.375, 0.875, 0.1139], ["Ge", 0.625, 0.125, 0.1139], ["Ge", 0.875, 0.375, 0.1139], ["Ge", 0.625, 0.625, 0.1139], ["Ge", 0.875, 0.875, 0.1139], ["Ge", 0.9975, 0.001, 0.0759], ["Ge", 0.2507, 0.25, 0.0746], ["Ge", 0.0034, 0.4985, 0.0754], ["Ge", 0.2493, 0.7505, 0.0779], ["Ge", 0.4991, 0.9997, 0.0745], ["Ge", 0.7486, 0.2495, 0.0771], ["Ge", 0.5029, 0.4988, 0.0762], ["Ge", 0.7506, 0.7504, 0.0744], ["Ge", 0.1239, 0.3704, 0.0354], ["Ge", 0.3744, 0.1271, 0.0355], ["Ge", 0.1278, 0.8775, 0.0403], ["Ge", 0.3746, 0.625, 0.0412], ["Ge", 0.6306, 0.377, 0.0381], ["Ge", 0.8644, 0.1196, 0.0385], ["Ge", 0.6214, 0.8696, 0.035], ["Ge", 0.8837, 0.6296, 0.0371], ["Ge", 0.9644, 0.2669, 0.0037], ["Ge", 0.2609, 0.9826, 0.0007], ["Ge", 0.0358, 0.7335, 0.0019], ["Ge", 0.24, 0.5183, 0.0029], ["Ge", 0.5296, 0.2312, 0.0019], ["Ge", 0.7249, 0.0134, 0.9973], ["Ge", 0.4641, 0.7678, 0.0012], ["Ge", 0.7768, 0.486, 0.0018], ["O", 0.8104, 0.9332, 0.7136], ["O", 0.0229, 0.1296, 0.6044], ["O", 0.7586, 0.9471, 0.9539], ["O", 0.471, 0.6992, 0.9591], ["Nb", 0.1204, 0.6232, 0.8151], ["Hf", 0.3759, 0.6163, 0.9238], ["Nb", 0.7769, 0.9499, 0.9037], ["Nb", 0.5618, 0.8872, 0.4555], ["O", 0.1306, 0.8854, 0.8749], ["O", 0.0448, 0.5332, 0.4216], ["O", 0.1918, 0.9898, 0.4258], ["Nb", 0.8067, 0.836, 0.7657], ["O", 0.9816, 0.2746, 0.4578], ["O", 0.1136, 0.6758, 0.767], ["O", 0.9849, 0.5304, 0.8028], ["O", 0.9522, 0.0426, 0.4733], ["Nb", 0.3249, 0.2252, 0.7954], ["Nb", 0.8589, 0.2991, 0.731], ["O", 0.9717, 0.8803, 0.5913], ["O", 0.0577, 0.0561, 0.8172], ["O", 0.6743, 0.2644, 0.8308], ["O", 0.9539, 0.2105, 0.7595], ["O", 0.9306, 0.4394, 0.7147], ["O", 0.0122, 0.7791, 0.4187], ["O", 0.9217, 0.8713, 0.9001], ["Nb", 0.813, 0.3017, 0.4515], ["O", 0.008, 0.7948, 0.9599], ["O", 0.547, 0.5672, 0.9077], ["O", 0.5794, 0.7328, 0.8132], ["O", 0.9905, 0.1819, 0.9659], ["Hf", 0.351, 0.3235, 0.9341], ["O", 0.39, 0.8584, 0.3942], ["O", 0.2134, 0.9562, 0.7662], ["O", 0.5523, 0.0004, 0.4175], ["O", 0.2382, 0.7289, 0.9119], ["O", 0.8399, 0.0023, 0.8549], ["O", 0.2411, 0.6894, 0.4192], ["O", 0.2029, 0.2371, 0.4226], ["O", 0.8735, 0.3784, 0.9846], ["O", 0.6518, 0.7843, 0.4202], ["O", 0.8954, 0.6624, 0.5672], ["O", 0.2847, 0.5657, 0.804], ["Hf", 0.2962, 0.8193, 0.8638], ["O", 0.6005, 0.0498, 0.6847], ["O", 0.3455, 0.454, 0.8955], ["O", 0.6637, 0.7565, 0.7438], ["O", 0.2158, 0.7795, 0.8163], ["Nb", 0.5403, 0.6874, 0.7675], ["O", 0.7357, 0.5507, 0.9592], ["O", 0.2041, 0.1987, 0.7636], ["O", 0.7238, 0.5652, 0.6946], ["O", 0.8415, 0.908, 0.3928], ["Nb", 0.5945, 0.8997, 0.8344], ["O", 0.878, 0.3701, 0.3953], ["O", 0.0003, 0.0972, 0.406], ["O", 0.737, 0.4982, 0.8129], ["Nb", 0.898, 0.7422, 0.6136], ["O", 0.6584, 0.8585, 0.8803], ["O", 0.3738, 0.8854, 0.9876], ["O", 0.7794, 0.6252, 0.8787], ["O", 0.0042, 0.6479, 0.4905], ["O", 0.5659, 0.0623, 0.8555], ["Nb", 0.698, 0.5289, 0.9111], ["O", 0.6248, 0.1229, 0.9829], ["O", 0.1482, 0.8081, 0.715], ["O", 0.1758, 0.0864, 0.4874], ["O", 0.7507, 0.6412, 0.4954], ["Nb", 0.2438, 0.9455, 0.469], ["Hf", 0.6074, 0.3823, 0.793], ["O", 0.4922, 0.3083, 0.9628], ["Hf", 0.0579, 0.7529, 0.9114], ["O", 0.7975, 0.6418, 0.4179], ["O", 0.8672, 0.8612, 0.5136], ["O", 0.5484, 0.5276, 0.7645], ["Nb", 0.8555, 0.5805, 0.8321], ["O", 0.7257, 0.3322, 0.7557], ["O", 0.7709, 0.1935, 0.4874], ["Nb", 0.7498, 0.0465, 0.6805], ["O", 0.0262, 0.5819, 0.9211], ["O", 0.29, 0.3401, 0.8266], ["O", 0.5509, 0.7253, 0.4711], ["O", 0.0421, 0.0293, 0.7113], ["O", 0.1659, 0.5067, 0.8555], ["O", 0.1906, 0.0127, 0.9602], ["O", 0.7402, 0.1163, 0.9041], ["O", 0.2886, 0.1786, 0.9024], ["Nb", 0.0861, 0.1473, 0.4461], ["Nb", 0.6675, 0.6211, 0.4479], ["O", 0.8984, 0.7277, 0.7261], ["O", 0.7305, 0.2182, 0.4154], ["Nb", 0.0915, 0.6819, 0.4441], ["Hf", 0.1314, 0.1587, 0.9376], ["Nb", 0.6526, 0.225, 0.8775], ["O", 0.3705, 0.9502, 0.8953], ["O", 0.8334, 0.7262, 0.8017], ["Nb", 0.2296, 0.7983, 0.7604], ["O", 0.9527, 0.9155, 0.7659], ["Nb", 0.0522, 0.4591, 0.8897], ["Nb", 0.881, 0.7017, 0.5177], ["O", 0.1474, 0.6332, 0.9881], ["O", 0.3799, 0.6596, 0.8659], ["O", 0.4713, 0.2694, 0.7788], ["O", 0.8477, 0.0748, 0.5483], ["O", 0.4933, 0.2328, 0.8927], ["O", 0.7946, 0.0421, 0.6317], ["O", 0.3813, 0.3789, 0.3972], ["Nb", 0.3991, 0.0922, 0.8748], ["O", 0.7421, 0.4425, 0.4589], ["O", 0.3902, 0.7532, 0.7537], ["O", 0.0189, 0.6825, 0.8534], ["Nb", 0.0057, 0.9967, 0.8599], ["Nb", 0.9958, 0.8732, 0.7056], ["O", 0.5041, 0.4501, 0.8337], ["O", 0.311, 0.4925, 0.9599], ["Nb", 0.8235, 0.0322, 0.5001], ["Nb", 0.3562, 0.4987, 0.8448], ["O", 0.1082, 0.3327, 0.9131], ["Nb", 0.8719, 0.5885, 0.6961], ["O", 0.4344, 0.8889, 0.8317], ["O", 0.2415, 0.256, 0.9679], ["O", 0.9679, 0.8424, 0.6595], ["O", 0.9137, 0.4422, 0.8647], ["O", 0.3296, 0.0992, 0.8292], ["O", 0.694, 0.9304, 0.794], ["O", 0.1681, 0.8083, 0.4788], ["Hf", 0.073, 0.0751, 0.7634], ["O", 0.6763, 0.9603, 0.4831], ["O", 0.4108, 0.9289, 0.4745], ["O", 0.7556, 0.7841, 0.6199], ["O", 0.0342, 0.1084, 0.8925], ["O", 0.8096, 0.2006, 0.6945], ["O", 0.5565, 0.5403, 0.4186], ["Nb", 0.9114, 0.0343, 0.5944], ["O", 0.9229, 0.6138, 0.6489], ["O", 0.7, 0.3669, 0.9003]]}, "definitions": "The barrier for holes is the channel's valence edge less the insulator's, and that for electrons is the insulator's conduction edge less the channel's. By our own rule, the glass's valence edge passes over one filled level for every 20 anions, which in oxides usually puts it 0.2 to 0.7 eV under the highest, and with nitrogen can put it further. Its conduction edge passes over up to as many empty levels that are spread over fewer than ten atoms.", "run_times": ["r²SCAN and HSE06 on the channel's crystal in our DFT code (8 atoms): 44 s on 16 vCPUs (Intel Xeon).", "melt, quench and vibrations of the glass with PET-MAD, 6 runs (102 atoms): 2,470 to 2,648 s each on 4 vCPUs (AMD EPYC).", "r²SCAN relaxation of the glass in our DFT code, 6 runs (102 atoms): 309 to 752 s each on 16 vCPUs (AMD EPYC, Intel Xeon).", "levels of the glass in our DFT code, once with HSE06 and twice with dielectric-dependent PBE0, 6 runs (102 atoms): 361 to 757 s each on 16 vCPUs (AMD EPYC, Intel Xeon).", "melt and quench of the insulator on the channel with PET-MAD, 10 runs (223 atoms): 582 to 1,349 s each on 16 vCPUs (AMD EPYC, Intel Xeon).", "r²SCAN relaxation of the stack in our DFT code, 10 runs (223 atoms): 328 to 590 s each on 16 vCPUs (AMD EPYC, Intel Xeon)."]}